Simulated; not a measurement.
{"formula": "ThFe4P12", "space_group": "Im-3", "property": "Seebeck coefficient against doping and temperature", "of": {"carriers": "holes"}, "method": {"name": "Boltzmann equation at a constant relaxation time, on r²SCAN's bands with spin–orbit coupling", "program": "The DFT code and BoltzTraP2 26.3.1", "known_error": "In our tests on 18 doped crystals with gaps under 1 eV in r²SCAN, it missed 76 measured coefficients by 24 μV/K in the median, and nine in ten by under 100."}, "notes": ["BoltzTraP2 interpolated the bands from 147 k-points that symmetry leaves distinct, and misses further points near the edges by about 2 meV.", "Each mass is that of one parabolic band with as many holes and the same conductivity or Seebeck coefficient. Those are of the holes alone, and count the undoped crystal's own among them.", "While one sign of carrier conducts, the coefficient depends on how the relaxation time changes with energy, and not on its length. The second set of values has scattering in proportion to the density of states, which in doped crystals missed measurements by more, nearly always falling short, and sometimes had the wrong sign.", "Doping only moves the Fermi level in the static crystal's bands, which is crude at 10²¹ per cm³. Phonon drag and polarons are left out, and whether the crystal can be so doped or so heated isn't calculated."], "caution": "Some of these results are doubtful; see the notes after them.", "structure": {"cell": {"a": 7.781}, "sites": [["Th", "2a", 0, 0, 0], ["Fe", "8c", 0.25, 0.25, 0.25], ["P", "24g", 0, 0.1517, 0.3516]], "relaxed_in": "r²SCAN", "starting_structure": "a measured one from the Crystallography Open Database"}, "values": {"net_doping_per_cm3": [1e+18, 1e+19, 1e+20, 1e+21], "seebeck_coefficient_microvolt_per_K": {"300 K": [342, 160, 48, null], "600 K": [438, 248, 106, 54], "900 K": [324, 316, 163, 79]}, "seebeck_coefficient_with_scattering_by_density_of_states_microvolt_per_K": {"300 K": [287, 114, 8, null], "600 K": [375, 185, 28, -7], "900 K": [372, 235, 63, -17]}, "conductivity_over_relaxation_time_1e18_per_ohm_m_s": {"300 K": [0.086, 0.83, 6.6, null], "600 K": [0.077, 0.75, 6.1, 31], "900 K": [0.14, 0.64, 5.2, 26]}, "undoped_seebeck_coefficient_microvolt_per_K": {"600 K": 372, "900 K": 239}, "undoped_seebeck_coefficient_with_scattering_by_density_of_states_microvolt_per_K": {"600 K": 619, "900 K": 400}, "undoped_conductivity_over_relaxation_time_1e18_per_ohm_m_s": {"600 K": 0.0051, "900 K": 0.11}, "undoped_carriers_of_each_sign_per_cm3": {"600 K": 5.4e+16, "900 K": 1.3e+18}, "fermi_level_below_the_valence_band_top_eV": {"300 K": [-0.04, 0.04, 0.22, null], "600 K": [-0.13, 0.0, 0.19, 0.5], "900 K": [-0.21, -0.08, 0.14, 0.45]}, "conductivity_mass_in_electron_masses": {"300 K": [0.33, 0.34, 0.42, null], "600 K": [0.37, 0.38, 0.46, 0.9], "900 K": [0.44, 0.45, 0.54, 1.1]}, "seebeck_mass_in_electron_masses": {"300 K": [0.31, 0.31, 0.35, null], "600 K": [0.33, 0.34, 0.42, 0.91], "900 K": [0.4, 0.4, 0.5, 0.92]}, "highest_power_factor_over_relaxation_time_1e10_W_per_m_K2_s": {"300 K": 3.2, "600 K": 10, "900 K": 18}, "doping_at_that_power_factor_per_cm3": {"300 K": 6e+20, "600 K": 6e+20, "900 K": 5e+20}, "seebeck_coefficient_at_that_power_factor_microvolt_per_K": {"300 K": 36, "600 K": 70, "900 K": 100}, "with_a_coefficient_of_at_least_100_microvolt_per_K": {"highest_power_factor_over_relaxation_time_1e10_W_per_m_K2_s": {"300 K": 2.2, "600 K": 7.1}, "doping_at_that_power_factor_per_cm3": {"300 K": 1e+19, "600 K": 1e+20}, "seebeck_coefficient_at_that_power_factor_microvolt_per_K": {"300 K": 137, "600 K": 100}}, "gap_of_these_bands_eV": 0.77}, "ground_state": {"method": "r²SCAN", "program": "dft", "energy_above_hull_meV_per_atom": 0, "magnetic_order": "none"}, "notes_on_the_results": {"notes": ["The undoped crystal's own electrons and holes change the coefficient by 10 μV/K or more up to 10¹⁸ per cm³ at 900 K, and the second set's often at heavier doping and lower temperature too. Those values hang on the gap, and on giving electrons and holes the same relaxation time. r²SCAN usually makes a gap too narrow. HSE06 gives these bands a gap of 1.05 eV.", "The bands have a gap of 0.77 eV, against a gap of 0.78 eV without spin–orbit coupling. r²SCAN puts empty f bands too low and filled ones too high, so these results would be unreliable if the narrow f bands of Th lay near a band edge, which this calculation doesn't tell.", "Within 0.3 eV of their top, the valence bands have maxima at Γ (one valley) and at Γ (one valley, 0.29 eV lower).", "The undoped values hang on the gap, and the coefficient above all on the assumption that electrons and holes have the same relaxation time. At 600 K they hold only for a perfect crystal, since a real one's defects can outnumber so few carriers. At 300 K the gap is too wide for the sums to give them.", "A null Seebeck coefficient at one doping is where the Fermi level would lie over 0.5 eV beyond the gap, which wasn't calculated.", "The highest power factor is sought among the dopings of 10¹⁷ to 10²¹ per cm³ that give the coefficient the carriers' own sign, and leave the Fermi level within 0.5 eV of the gap. At 300 and 600 K its coefficient is under 100 μV/K in size, so the carriers' own conduction of heat would leave a poor thermoelectric.", "The remaining notes are on the crystal's structure and ground state.", "At its size, the gap in r²SCAN is typically 20 to 40% too narrow, by our tests, and can be under half the real one."]}, "run_times": {"this_property": ["r²SCAN+SOC single point with band energies, 3 runs (17 atoms, 5×5×5 k-mesh): from 11 s (bands at 18 k-points) to 32 s (bands at 93 k-points) on 16 vCPUs (Intel Xeon), summing to 74 s.", "BoltzTraP2, band interpolation and Boltzmann transport (17 atoms, 18 bands, 147 irreducible k-points): 6 s on 4 vCPUs (AMD EPYC).", "BoltzTraP2, band interpolation and search for valleys (17 atoms, 18 bands, 147 irreducible k-points): 2 s on 4 vCPUs (AMD EPYC).", "Together these used 20 vCPU-minutes."]}}